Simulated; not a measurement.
{"property": "core-level binding energies and their shifts (XPS)", "surface": "α-cristobalite SiO₂(101) with 2.4 OSiMe₃ and 2.4 OH per nm²", "species": "COS (carbonyl sulfide), after a reaction on the surface. It has become C2H3OS (with CH3 from the slab, bonded to the surface's Si). Within the slab 1 Si–C bond opened.", "structure_from": "r²SCAN+rVV10 in our DFT code relaxed it, after a search with a learned potential. That search was for the whole adsorbate and met this product on the way, so other products may lie lower, and the barrier to it wasn't calculated. In that functional it lies at -0.84 eV from the clean slab and the free adsorbate.", "series": ["Core levels of the products of the adsorption of COS on the metals, nitrides and oxides that meet in selective deposition, changing the surface"], "slab": "The slab was cut from the bulk crystal, with two sheets of tetrahedra. Its lowest layers are held at the bulk's places, and their cut bonds are capped with H. Its top was annealed with the learned potential PET-MAD-S 1.6, and r²SCAN+rVV10 then chose among several forms. SiMe₃ took the place of H in half of the silanols. Here its cell has 65 O, 36 Si, 48 H, 13 C and S in all, on 1.63 nm², which makes 0.61 of the added species per nm². The groups are crowded, and this is one of several ways to place them.", "definition": "A binding energy is the energy that takes one electron out of that atom's core shell, with the other electrons relaxed and the nuclei held, as in the main line of an X-ray photoelectron spectrum (XPS). It counts from the clean face's vacuum level, with the substrate's own lines held where they are on the clean face, as spectra are aligned in practice. A measured spectrum counts from the sample's Fermi level, and so lies several eV lower, so it's the distances between the lines here, the substrate's included, that compare with one. A shift is this line less the other, so that a positive one is a higher binding energy. Its initial-state part is the change in the depth of the shell's Kohn–Sham level without a hole, and its final-state part is the rest, which is negative where the hole is better screened. Satellites, multiplets and vibrations are left out.", "method": "Plane-wave PAW DFT in VASP 6.6.1, in r²SCAN, HSE06 and PBEsol, all on that one structure, with a cutoff of 450 eV, real-space projectors, Gaussian smearing of 0.05 eV, the Γ point, and the Coulomb kernel cut off across the vacuum. The PAW files are O, Si_GW, H, C and S_GW. Each energy is the difference of two self-consistent total energies, with and without the hole (ΔSCF). The hole is spherical and has no spin, and the rest of the core is frozen. The runs have no spin. The electron leaves the slab. Our own classical correction turns the thin slab, with a hole in every cell, into a thick solid with one hole. It treats the hole as a charge in a layered dielectric (after Komsa and Pasquarello, Phys. Rev. Lett. 110, 095505, 2013), whose permittivity is the slab's own answer to a field in r²SCAN. With a hole the bands' fillings are held, with few or no empty bands, so VASP's warnings of too few bands and of their order are expected. The energy is minimised until a step gains under 3 meV, or for at most 16 steps (twice, if those still gain over 30), in PBEsol from the ground state's orbitals, and then in each other functional from the last one's. That aims at the state which grows out of the ground state, though where the hole pulls an empty level down, electrons can drift into it. Charges are Bader's, from critic2, and count the hole's own. They're only a rough guide to a shift, since a hole makes its atom's basin swell, and the border between two atoms of one element moves easily. So a species' gain of Bader electrons overstates what the hole draws from the slab, most of all where its atom is bonded to the surface. A bond here is a distance within about 0.4 Å of the sum of two covalent radii.", "scale": "The calculation gives only differences, so each functional is made to match one measured line of each element, which no shift depends on: O 1s at 539.9 eV in H2O gas (as given by Ozaki et al., 2016); C 1s at 290.84 eV in CH4 gas (as given by Wang and Chong, 2025); S 2p3/2 at 170.2 eV in H2S gas (as given by Jolly, 1980); Si 2p3/2 at 107.1 eV in SiH4 gas (our estimate from the 107.3 eV that Ozaki et al., 2016 give for Si 2p, which we take for the doublet's centre).", "known_errors": "Our lab check was on OH, water and small molecules on oxides, half of them on TiO₂. r²SCAN missed 14 measured shifts between two lines of one element in one sample by 0.30 eV on average, or 11% of their mean size (HSE06 by 0.31 eV and PBEsol by 0.29 eV), and by 1.1 at most, and had the right sign in 14 of the 14 of 0.2 eV or more. It missed 4 distances between lines of unlike elements by 0.34 eV on average, or 0.16% (HSE06 by 0.26 eV and PBEsol by 0.53 eV), and by 0.5 at most. That met our own marks. It had no case like this one, with such a species on this sort of substrate, so these values' errors may be larger. On the molecules by which we chose the PAW files, r²SCAN's shifts differed on average from those of all-electron PySCF, whose whole core relaxes, by 0.03 eV for O (2%; 8 molecules; 0.05 eV in the final-state part alone), 0.05 eV for C (1%; 10 molecules; 0.03 eV in the final-state part alone), 0.29 eV for S (6%; 6 molecules; 0.05 eV in the final-state part alone) and 0.18 eV for Si (7%; 6 molecules; 0.11 eV in the final-state part alone). In tests on a few insulators and semiconductors, a line moved by 0.03 eV on average and 0.16 at most with the holes twice as far apart, at the same coverage (21 holes, in PBEsol); by 0.03 eV on average and 0.10 at most with a thicker slab (9 holes, in PBEsol); by 0.01 eV on average and 0.08 at most with a finer k-mesh (15 holes, in PBEsol); by 0.03 eV on average and 0.13 at most with a cutoff of 600 eV and exact projectors (9 holes, in r²SCAN). Between our thin slabs of one compound, the distance of the substrate's own lines from each other varies by up to about 0.4 eV (0.7 in SrTiO₃). No shift of a surface species from a free molecule was checked against measurements, and such a one also has the error of the face's vacuum level. The lines are for this coverage, and include the field of the species in the other cells. In three PBEsol tests outside metals, a quarter of the coverage moved a line by 0.14 to 0.37 eV, or 14 to 27% of the species' change to the vacuum level. A line also depends on its structure: bonds 0.02 Å shorter moved one molecule's Hf 4f by 0.22 eV.", "substrate": {"about": "Its own lines are of a hole on one atom near the clean slab's middle, which is only 7 Å under its outermost atoms, moved by their initial-state shifts to the mean of that element's atoms there.", "binding_energy_eV": {"Si 2p3/2": {"r²SCAN": 107.84, "HSE06": 107.87, "PBEsol": 107.58}, "O 1s": {"r²SCAN": 537.27, "HSE06": 537.23, "PBEsol": 537.22}}, "electronic_permittivity_in_the_slab's_middle_in_r²SCAN": 2.2, "change_of_the_vacuum_level_from_the_clean_face's_in_r²SCAN_eV": 0.31}, "lines": [{"line": "O 1s", "atom": "O1", "which_is": "O in COS, bonded to C, and to Si of the surface", "atoms_like_it_with_itself": 1, "bond_lengths_ang": {"C": [1.33], "surface Si": [1.71]}, "hydrogen_bonds": ["accepted from O, 2.24 Å from the H"], "height_over_the_clean_face's_outermost_heavy_atom_ang": -1.0, "binding_energy_eV": {"r²SCAN": 537.85, "HSE06": 537.81, "PBEsol": 537.86}, "shifts": [{"from": "the substrate's own line", "eV": {"r²SCAN": 0.59, "HSE06": 0.59, "PBEsol": 0.63}, "initial-state_part_in_r²SCAN_eV": 1.0, "final-state_part_in_r²SCAN_eV": -0.41}, {"from": "free COS's O bonded to C", "eV": {"r²SCAN": -2.58, "HSE06": -2.58, "PBEsol": -2.56}, "initial-state_part_in_r²SCAN_eV": -1.24, "final-state_part_in_r²SCAN_eV": -1.34}], "in_r²SCAN": {"bader_charge_without_and_with_the_hole_e": [-1.38, -0.81], "species'_gain_of_bader_electrons_with_the_hole": 0.33, "correction_for_the_hole's_images_already_included_eV": 2.28}}, {"line": "C 1s", "atom": "C2", "which_is": "C in COS, bonded to O and S, and to C of the surface", "atoms_like_it_with_itself": 1, "bond_lengths_ang": {"O": [1.33], "S": [1.64], "surface C": [1.49]}, "height_over_the_clean_face's_outermost_heavy_atom_ang": 0.1, "doubt": "Its energy was slow to settle, probably as electrons drifted into a level that the hole pulls down. So every functional's value may include some or all of that transfer, and a measured line may be split, or lie higher. ", "binding_energy_eV": {"r²SCAN": 292.66, "HSE06": 292.85, "PBEsol": 292.56}, "shifts": [{"from": "free COS's C bonded to O and S", "eV": {"r²SCAN": -2.74, "HSE06": -2.83, "PBEsol": -2.67}, "initial-state_part_in_r²SCAN_eV": -1.0, "final-state_part_in_r²SCAN_eV": -1.74}], "in_r²SCAN": {"bader_charge_without_and_with_the_hole_e": [0.24, -0.52], "species'_gain_of_bader_electrons_with_the_hole": 0.63, "correction_for_the_hole's_images_already_included_eV": 2.33}}, {"line": "S 2p3/2", "atom": "S3", "which_is": "S in COS, bonded to C", "atoms_like_it_with_itself": 1, "bond_lengths_ang": {"C": [1.64]}, "height_over_the_clean_face's_outermost_heavy_atom_ang": 1.5, "binding_energy_eV": {"r²SCAN": 167.14, "HSE06": 167.17, "PBEsol": 167.2}, "shifts": [{"from": "free COS's S bonded to C", "eV": {"r²SCAN": -3.55, "HSE06": -3.5, "PBEsol": -3.5}, "initial-state_part_in_r²SCAN_eV": -1.99, "final-state_part_in_r²SCAN_eV": -1.56}], "in_r²SCAN": {"bader_charge_without_and_with_the_hole_e": [0.14, 0.04], "species'_gain_of_bader_electrons_with_the_hole": 0.35, "correction_for_the_hole's_images_already_included_eV": 2.34}}, {"line": "Si 2p3/2", "atom": "Si4", "which_is": "surface Si bonded to O and 2 C, and to O of the species", "atoms_like_it_with_itself": 1, "bond_lengths_ang": {"O": [1.63], "C": [1.84, 1.85], "species O": [1.71]}, "height_over_the_clean_face's_outermost_heavy_atom_ang": -1.2, "binding_energy_eV": {"r²SCAN": 106.78, "HSE06": 106.81, "PBEsol": 106.65}, "shifts": [{"from": "the substrate's own line", "eV": {"r²SCAN": -1.07, "HSE06": -1.05, "PBEsol": -0.93}, "initial-state_part_in_r²SCAN_eV": -0.82, "final-state_part_in_r²SCAN_eV": -0.25}], "in_r²SCAN": {"bader_charge_without_and_with_the_hole_e": [2.98, 2.52], "correction_for_the_hole's_images_already_included_eV": 2.23}}, {"line": "C 1s", "atom": "C5", "which_is": "surface C bonded to 3 H, and to C of the species", "atoms_like_it_with_itself": 1, "bond_lengths_ang": {"H": [1.09, 1.09, 1.09], "species C": [1.49]}, "height_over_the_clean_face's_outermost_heavy_atom_ang": -0.1, "binding_energy_eV": {"r²SCAN": 290.02, "HSE06": 290.04, "PBEsol": 289.96}, "in_r²SCAN": {"bader_charge_without_and_with_the_hole_e": [0.04, -1.11], "correction_for_the_hole's_images_already_included_eV": 2.3}}], "agreement_of_the_functionals": {"shifts_whose_sign_they_agree_on": 5, "shifts_whose_sign_they_disagree_on": 0, "their_mean_span": "0.08 eV, or 4% of the shifts' mean size"}, "clean_face's_top_atoms'_binding_energies_in_r²SCAN_eV": ["C bonded to 3 H and Si, 0.0 Å deep: 289.00", "Si bonded to O and 3 C, 1.4 Å deep: 105.70", "O bonded to H and Si, 3.3 Å deep: 537.76", "Si bonded to 4 O, 4.9 Å deep: 107.86", "O bonded to 2 Si, 2.7 Å deep: 536.72", "C bonded to 3 H and Si, 0.8 Å deep: 288.84", "C bonded to 3 H and Si, 1.9 Å deep: 288.60", "Si bonded to 4 O, 4.3 Å deep: 107.73"], "structure": {"about": "In Å, with z along the outward normal. The atoms with lines are numbered, and the rest of the species and the slab's nearest atoms follow.", "cell_ang": [[12.857, 0.0, 0.0], [-2.052, 12.692, 0.0], [0.0, 0.0, 23.0]], "atoms": ["O1 0.00 0.00 0.00", "C2 -0.27 -0.64 1.14", "S3 -0.54 0.13 2.56", "Si4 -0.09 1.70 -0.16", "C5 -0.31 -2.11 0.95", "H 0.62 -2.46 0.48", "H -0.49 -2.63 1.89", "H -1.10 -2.35 0.24", "O 0.32 1.79 -1.74", "C -1.84 2.23 0.12", "C 1.18 2.60 0.84", "H 0.20 -1.19 -1.89", "H 1.60 3.43 0.26", "H -1.97 2.63 1.12", "H -2.12 3.00 -0.61", "H -2.52 1.39 -0.02", "H 0.75 2.98 1.76", "H 2.01 1.94 1.12", "H 2.42 -0.65 0.81", "H -1.52 -4.51 0.22", "O 0.50 -2.05 -2.19", "Si 0.58 2.30 -3.23", "H -1.00 4.81 0.54", "H 3.05 1.67 -1.23", "H -0.77 -4.62 -1.37"]}, "run_times": ["the ground state of a slab in VASP, in PBEsol and then r²SCAN and then HSE06, with its answer to a field (163 atoms): 1,138 s on 16 vCPUs (AMD EPYC).", "a core hole of a slab in VASP, in PBEsol and then r²SCAN and then HSE06, 5 runs (163 atoms): 781 to 1,033 s each on 16 vCPUs (AMD EPYC, Intel Xeon)."]}